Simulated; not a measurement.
{"formula": "ZnGa2Se4", "space_group": "I-4", "property": "electronic permittivity and Born charges", "method": {"name": "HSE06 perturbation theory, with the ions held, on the structure from r²SCAN", "program": "dft", "known_error": "In our tests of HSE06 on 19 crystals without moments, the electronic permittivity was typically 2% from the measured one, and at worst 35% too low."}, "notes": ["The indices and the reflectance, at normal incidence, hold well below the gap and above the vibrations, and the polarisability is by Clausius and Mossotti's relation. A single permittivity is a mean over directions, and the single index and the reflectance follow from the mean electronic permittivity. The principal indices are listed lowest first, and the birefringence is their spread.", "Tensors have x along a and y in the plane of a and b, and a Born tensor is that of the atom at its site's listed position, with a row for each direction of the field. An element's sites are numbered in the structure's order.", "The structure's stability wasn't tested in HSE06.", "The remaining notes are on the crystal's structure and ground state.", "The gap in r²SCAN is typically 20 to 30% too narrow, by our tests."], "values": {"electronic_permittivity": 6.45, "refractive_index": 2.54, "principal_refractive_indices": [2.529, 2.529, 2.561], "birefringence": 0.031, "reflectance_below_the_gap": 0.189, "electronic_polarisability_Å3_per_formula_unit": 26.1, "electronic_permittivity_tensor": [[6.4, 0, 0], [0, 6.4, 0], [0, 0, 6.56]], "born_charges_e": [{"site": "Zn", "mean": 2.09, "tensor": [[2.22, -0.36, 0], [0.36, 2.22, 0], [0, 0, 1.83]]}, {"site": "Ga1", "mean": 2.65, "tensor": [[2.68, 0.58, 0], [-0.58, 2.68, 0], [0, 0, 2.59]]}, {"site": "Ga2", "mean": 2.64, "tensor": [[2.41, -0.22, 0], [0.22, 2.41, 0], [0, 0, 3.11]]}, {"site": "Se", "mean": -1.85, "tensor": [[-1.94, -0.41, -0.49], [-0.41, -1.71, 0.36], [-0.44, 0.35, -1.88]]}]}, "structure": {"cell": {"a": 5.565, "c": 10.942}, "sites": [["Zn", "2a", 0, 0, 0], ["Ga", "2b", 0, 0, 0.5], ["Ga", "2c", 0, 0.5, 0.25], ["Se", "8g", 0.2362, 0.2571, 0.6322]], "relaxed_in": "r²SCAN", "starting_structure": "a calculated one from the Materials Project"}, "ground_state": {"method": "r²SCAN", "program": "dft", "energy_above_hull_meV_per_atom": 0, "magnetic_order": "none"}, "notes_on_the_results": {"notes": ["The field's k-mesh was a little too coarse. So the response is corrected by two thirds of the change that r²SCAN shows from that mesh to a converged one, since HSE06's electronic permittivity changed by about that share in our tests. Uncorrected, its mean is 6.40."]}, "run_times": {"this_property": ["HSE06 single point (7 atoms, 32 k-points): 19 s on 16 vCPUs (AMD EPYC).", "HSE06 DFPT permittivity and Born charges with their ground state, 2 runs (7 atoms): 8.9 min (32 k-points) and 9.7 min (5×5×5 k-mesh) on 16 vCPUs.", "r²SCAN DFPT permittivity and Born charges with their ground state, 2 runs (7 atoms, 5×5×5 k-mesh): 50 s and 1.8 min (6×6×6 k-mesh for the field's response in a reduced basis) on 16 vCPUs (AMD EPYC).", "Together these used 5.8 vCPU-hours."]}}